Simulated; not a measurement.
{"formula": "GaGeSe3", "space_group": "P-31m", "property": "electric field gradients and quadrupole couplings", "method": {"name": "r²SCAN+rVV10", "program": "dft", "known_error": "In our tests on 74 crystals, 83 quadrupole couplings of various elements lay typically 10% from the measured ones, and within 25% four times in five, though small ones can be far off."}, "notes": ["The gradients are for atoms at rest. Vzz is the tensor's principal value of largest size. A coupling is the size of eQVzz/h, for the isotope's tabulated quadrupole moment Q (Stone, IAEA, INDC(NDS)-0833, 2021)."], "caution": "The crystal's structure or ground state is in some doubt; see the notes after the results.", "values": {"sites": {"Ga": {"Vzz_1e21_V_per_m2": -0.58, "asymmetry": 0.0, "Vzz_axis": "along c", "isotope": "69Ga", "quadrupole_coupling_size_MHz": 2.42, "highest_NQR_line_MHz": 1.21}, "Ge": {"Vzz_1e21_V_per_m2": -7.16, "asymmetry": 0.0, "isotope": "73Ge", "quadrupole_coupling_size_MHz": 33.9, "highest_NQR_line_MHz": 5.65}, "Se": {"Vzz_1e21_V_per_m2": 24.2, "asymmetry": 0.26}}}, "structure": {"cell": {"a": 6.398, "c": 6.702}, "sites": [["Ga", "2c", "1/3", "2/3", 0], ["Ge", "2e", 0, 0, 0.1751], ["Se", "6k", 0.3606, 0, 0.2487]], "relaxed_in": "r²SCAN+rVV10", "starting_structure": "a calculated one from the Alexandria database"}, "ground_state": {"method": "r²SCAN+rVV10", "program": "dft", "energy_above_hull_meV_per_atom": 69, "magnetic_order": "none"}, "notes_on_the_results": {"notes": ["By Löwdin's projections, Ga's p orbital along the axis of Vzz holds 0.59 electrons, and the two across it 0.58 each on average. These counts move charge from anions to cations, so they compare only between sites with like neighbours, and to about 0.03 electron. In our tests an imbalance of under 0.2 electron followed the gradient poorly.", "The remaining notes are on the crystal's structure and ground state.", "At its size, the gap in r²SCAN+rVV10 is typically 20 to 40% too narrow, by our tests, and can be under half the real one."]}, "run_times": {"this_property": ["r²SCAN+rVV10 single point with electric field gradients (10 atoms, 192 k-points): 20 s on 4 vCPUs (AMD EPYC).", "r²SCAN+rVV10 single point (10 atoms, 192 k-points): 27 s on 4 vCPUs (AMD EPYC).", "Together these used 3.1 vCPU-minutes."]}}